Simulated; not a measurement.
{"formula": "RbPbCuS2", "space_group": "P2/c", "property": "band gap", "method": {"name": "HSE06, without phonons or spin–orbit coupling, but for the values that name the coupling", "program": "dft", "known_error": "In our tests on 56 compounds of Tl, Pb or Bi, HSE06 without spin–orbit coupling missed the measured gap by 0.5 eV on average, and was usually too wide."}, "notes": ["The change that spin–orbit coupling makes to the gap is from HSE06 made self-consistent with it.", "In our tests on 16 gaps under 4 eV, HSE06 with the coupling was 0.2 eV narrower than measured on average, and it can be 1 eV narrower in an ionic crystal.", "Coordinates of k are in the reciprocal axes of the conventional cell."], "structure": {"cell": {"a": 7.705, "b": 4.918, "c": 8.028, "beta": 110.28}, "sites": [["Rb", "2e", 0, 0.2588, 0.25], ["Pb", "2f", 0.5, 0.9102, 0.25], ["Cu", "2b", 0.5, 0.5, 0], ["S", "4g", 0.2713, 0.2507, 0.9975]], "relaxed_in": "r²SCAN+rVV10", "starting_structure": "a calculated one from the Alexandria database"}, "values": {"band_gap_eV": 1.68, "gap_type": "indirect, but nearly direct", "valence_top_at": "zone-boundary point k = (0.5, 0.5, 0)", "conduction_bottom_at": "zone-boundary point k = (0.5, 0, 0)", "least_direct_gap_eV": 1.7, "least_direct_gap_at": "zone-boundary point k = (0.5, 0, 0)", "band_gap_with_spin_orbit_eV": 1.42, "gap_type_with_spin_orbit": "direct, or nearly so", "least_direct_gap_with_spin_orbit_eV": 1.42}, "ground_state": {"method": "r²SCAN+rVV10", "program": "dft", "energy_above_hull_meV_per_atom": 54, "band_gap_eV": 1.15, "band_gap_with_spin_orbit_eV": 0.9, "magnetic_order": "none"}, "run_times": {"this_property": ["HSE06 single point with band energies, 2 runs (10 atoms): 11 s (54 k-points, bands at 4 k-points) and 28 s (18 k-points, bands at 2 k-points) on 16 vCPUs.", "HSE06+SOC single point with band energies (10 atoms, 18 k-points, bands at 2 k-points): 90 s on 16 vCPUs (Intel Xeon).", "Together these used 34 vCPU-minutes."]}}